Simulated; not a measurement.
{"formula": "AgV2Br6", "space_group": "P-31m", "property": "Bader charges", "method": {"name": "r²SCAN+U+rVV10 (U = 1 eV on V), with Bader's analysis of the density", "program": "our DFT code", "known_error": "In our tests on over 100 crystals, our DFT code's and VASP's mean charges of an element differed by 0.01 e in the median, and by about 0.3 e at most, in perchlorates, where our DFT code's match a calculation with all the electrons."}, "notes": ["A Bader charge is not an oxidation state: in a salt it's usually smaller, and in an alloy it also counts how the atoms share the space.", "Our own script averages the atoms' charges, and gives any maximum of the density on a bond between two like atoms of a non-metal or metalloid to those atoms.", "Electrons between the atoms, as in an electride, count as an atom's unless the density has a maximum there.", "The remaining notes are on the crystal's structure and ground state.", "r²SCAN+U+rVV10 can choose the wrong magnetic order, or give one to a crystal that really has none."], "caution": "The crystal's structure or ground state is in some doubt; see the notes after the results.", "structure": {"cell": {"a": 6.578, "c": 6.186}, "sites": [["Ag", "1a", 0, 0, 0], ["V", "2d", "1/3", "2/3", 0.5], ["Br", "6k", 0.3563, 0, 0.2612]], "relaxed_in": "r²SCAN+U+rVV10 (U = 1 eV on V)", "starting_structure": "a calculated one from the Alexandria database"}, "values": {"mean_charges_e": {"Ag": 0.58, "V": 1.5, "Br": -0.6}, "mean_basin_volumes_Å3": {"Ag": 20.0, "V": 11.1, "Br": 31.6}}, "ground_state": {"method": "r²SCAN+U+rVV10", "program": "our DFT code", "energy_above_hull_meV_per_atom": 27, "magnetic_order": "ferromagnetic"}, "notes_on_the_results": {"notes": ["The remaining notes are on the crystal's structure and ground state.", "In its magnetic order, a distortion strains the crystal by up to 0.4% and shifts atoms by up to 0.02 Å, which is averaged out in the structure that is given.", "The crystal comes out as a metal with its U, which suits insulators: a U favours moments, and an order of charges or orbitals that would open a gap can be missed."]}, "run_times": {"this_property": ["Our DFT code, r²SCAN+U+rVV10 single point with Bader charges (9 atoms, 480 k-points, spin-polarised): 60 s on 16 vCPUs (Intel Xeon)."]}}